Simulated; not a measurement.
{"formula": "TaB2", "space_group": "P6/mmm", "property": "dilute substitutional solute", "of": {"solute": "Rh"}, "method": {"name": "r²SCAN supercell, relaxed in a fixed cell and corrected for its strain", "program": "dft", "known_error": "In pure non-magnetic metals, plain r²SCAN missed 22 measured heats of solution by 0.13 eV on average and up to 0.5, 32 changes of volume by 0.6 Å³ and up to 3.8, with transition metals' the worst, and 18 bindings with a vacancy by 0.07 eV and up to 0.2, and all three heats at saturation were 0.3 to 0.7 eV too high; no compound was checked."}, "notes": ["One atom of Rh took the place of one of B or Ta in a supercell of 81 atoms that repeats every 9.3 Å, and the atoms were relaxed in the fixed cell. Each of two unlike sites was calculated.", "No site between the atoms was calculated. Each relaxation kept its starting symmetry, so a lower form with less would have been missed. Zero-point motion and the entropy of vibrations are left out.", "Only the kinds of vacancy beside the solute were calculated, and the host's commonest may be another.", "The values leave out spin–orbit coupling."], "caution": "Some of these results are doubtful; see the notes after them.", "structure": {"cell": {"a": 3.09, "c": 3.306}, "sites": [["Ta", "1a", 0, 0, 0], ["B", "2d", "1/3", "2/3", 0.5]], "relaxed_in": "r²SCAN", "starting_structure": "a measured one from the Crystallography Open Database"}, "values": {"replaces": "B", "heat_of_solution_from_its_element_eV": 0.69, "chemical_potential_of_the_replaced_atom_for_that_heat_from_its_element_eV": -0.46, "heat_of_solution_at_saturation_eV": 1.14, "change_of_volume_Å3_per_solute_atom": 13.9, "strongest_binding_with_a_neighbouring_vacancy_eV": -0.2, "that_vacancy_is_of": "B"}, "ground_state": {"method": "r²SCAN", "program": "dft", "energy_above_hull_meV_per_atom": 65, "magnetic_order": "none"}, "notes_on_the_results": {"notes": ["Its heat of solution on B is 0.69 eV, counted from fcc Rh (space group Fm-3m). That is for the growth of the host that favours the solute most, with a chemical potential, counted from the element at 0 K, of −0.46 eV for B, in equilibrium with solid Ta₃B₄ from the Materials Project. It would be 0.82 eV on Ta, in the growth that favours each. At saturation the heat on B is 1.14 eV, with chemical potentials, counted from the elements at 0 K, of −0.45 eV for Rh and −0.46 eV for B, in equilibrium with solid Ta₃B₄ from the Materials Project and solid TaRh₂B₂ from our own calculations. That heat depends on how stable solid TaRh₂B₂ really is, for which only a predicted structure was used. The higher that is, the less dissolves. The host lies 65 meV per atom above its competing phases, which set the chemical potentials. Its own atoms' are on average that much higher, and one element's may be several times that, which would shift the heats.", "Relaxing moves the nearest atoms: 3 B by 0.19 Å outwards on average. By the cell's stress and the host's bulk modulus, each atom of Rh would swell the crystal by 13.9 Å³, or 153% of a mean atom's volume. For the fixed cell's strain, 0.17 eV has been taken off its energy there. For so large a misfit, larger cells changed the heats by up to 0.2 eV in our tests. The Rh has next to no moment.", "Its binding energy with a vacancy of B at 1.78 Å is −0.20 eV, so they repel. There the Rh, which is on B, moves 0.37 Å towards the empty site, which is 21% of the way. That is counted from the solute and the vacancy in cells of their own, with every cell corrected for its strain."]}, "run_times": {"this_property": ["Choice of a supercell: 3 s on 16 vCPUs (AMD EPYC).", "r²SCAN single point, 3 runs (3 atoms, 7,938 k-points): 9 to 10 s each on 4 vCPUs, summing to 29 s.", "r²SCAN single point, 9 runs: from 26 s (81 atoms, 3×3×3 k-mesh, spin-polarised) to 3.7 min (80 atoms, 294 k-points) on 16 vCPUs (AMD EPYC), summing to 12 min.", "r²SCAN relaxation in a fixed cell, 8 runs (3×3×3 k-mesh): from 21 s to 44 s (both of those: 81 atoms, 5 steps) on 16 vCPUs (AMD EPYC), summing to 4.4 min.", "Together these used 4.5 vCPU-hours.", "Its runs, timed or not, include those on the perfect crystal, but not any shared ones behind its elements' energies and its competing phases."]}}